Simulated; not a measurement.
{"material": "amorphous Ga₀.₇Ti₀.₃O₁N₀.₄₃ on monolayer MoS₂", "family": "amorphous insulators on monolayer channels", "design": {"channel": "MoS2", "host": "Ga", "guest": "Ti", "share": 0.3, "nitrogen": 0.3}, "what": "one periodic stack of amorphous Ga₀.₇Ti₀.₃O₁N₀.₄₃ and monolayer MoS₂, with two interfaces", "formula": "Ga38Mo12Ti16H8N24O57S24", "method": "A stack is periodic, with one perfect trigonal prismatic sheet of 12 formula units between the two faces of a film of the insulator. The film was melted and quenched alone by the learned potential PET-MAD, with every mass set to 25 u, and four hydrogens on each face, which extra anions balance (two H₂O in an oxide). Restraints kept it within 21 Å, the anions apart, and each hydrogen on an anion near its face. That potential, with D3's dispersion, laid the sheet on the film and set the stack's height. Then r²SCAN+rVV10 relaxed its atoms for up to about eight steps at Γ, and r²SCAN at one other k-point lined up the sheet and the film's middle by the potentials at their atoms. The insulator's edges are medians over 6 cells of the glass alone, which PET-MAD quenched and r²SCAN relaxed. They are from PBE0 with 1/ε∞ of exact exchange, in one snapshot of PET-MAD's zero-point and 300 K vibrations. The sheet is cut from the 2H crystal, as r²SCAN+rVV10 relaxes that. Its edges are the free sheet's in HSE06, each moved as spin–orbit coupling moves r²SCAN's. The code is our DFT code, but for the crystal, the spin–orbit shifts and the glass's ε∞, which are VASP's.", "check_against_measurements": {"summary": "This method failed its check, against 20 barriers for holes by photoemission on MoS₂ and WS₂ of one or more layers. A change of insulator was 1.31 eV off (root mean square), where 0.5 was allowed and predicting no change gives 1.28. The values were 1.0 eV off, and the worst, one each of TiO₂ and ZnO, 2.5 eV. Three changes of channel on silica were 0.95 eV off, against 0.57. Six conduction edges by internal photoemission were from 0.4 eV too low to 1.4 eV too high. These figures are from before hydrogen was tethered to the anions in the melt. The channel's gap, which the barrier for electrons subtracts, is unchecked, as are the density, the permittivity and the bonds.", "properties": {}}, "caveats": ["The barriers rest on the dipoles of the film's faces, which the potential and the assumed amount of hydrogen set, and the standard errors leave that out. The potential feels no long-range field, and nothing keeps a film unpolarised. So a stack's barriers are for the film's middle, between faces whose own can differ by 2 eV. An insulator that is grown on a sheet may meet it quite differently, and its screening of the sheet's gap isn't included.", "A stack has a gap if r²SCAN gives it over 0.3 eV at its one k-point. The others are averaged in, and the mean is unsound if they are the majority.", "By our own rule, a cell is partly crystallised if its cations' strongest Bragg peak is over half a perfect crystal's. Glassy ones have 0.15 to 0.4 of it, and some lie between.", "The hybrid's gaps of these glasses can miss those of real films by about 2 eV either way. Silica's is 9.9 eV against a measured 8.9 (Afanas'ev and Stesmans, 2000).", "The quick quench leaves defects in some films, such as molecules of water, or silicon with under four anions."], "this_stack": {"electron_barrier_ev": 1.746, "hole_barrier_ev": 0.326, "r2scan_gap_at_one_k_point_ev": 1.24}, "mean_of_all_stacks": {"electron_barrier_ev": 0.887, "hole_barrier_ev": 1.184, "percent_with_a_gap": 87.5}, "partly_crystallised": false, "strongest_bragg_peak_of_the_cations": 0.237, "closest_pair_across_without_hydrogen": {"atoms": "S–O", "angstrom": 2.86}, "hydrogens_on_no_anion": 0, "oxygens_with_two_or_more_hydrogens": 1, "quench_ps": 15.0, "structure_from_learned_potential": {"lattice_angstrom": [[11.0, 0.0, 0.0], [-5.5, 9.526, 0.0], [0.0, 0.0, 25.434]], "sites_fractional": [["Mo", 0.1628, 0.6633, 0.0633], ["S", 0.8312, 0.3312, 0.0013], ["S", 0.8317, 0.3341, 0.121], ["Mo", 0.3299, 0.9967, 0.0636], ["S", 0.9986, 0.6656, 0.0016], ["S", 0.9971, 0.6639, 0.1242], ["Mo", 0.1644, 0.162, 0.0641], ["S", 0.8315, 0.8303, 0.0023], ["S", 0.8317, 0.8309, 0.1248], ["Mo", 0.3305, 0.496, 0.0638], ["S", 0.9989, 0.1626, 0.002], ["S", 0.9981, 0.1641, 0.1241], ["Mo", 0.4959, 0.8294, 0.0635], ["S", 0.1657, 0.4979, 0.002], ["S", 0.1629, 0.4964, 0.1243], ["Mo", 0.4976, 0.3299, 0.0639], ["S", 0.1644, 0.9971, 0.0025], ["S", 0.1642, 0.9961, 0.1252], ["Mo", 0.6647, 0.6643, 0.0636], ["S", 0.3299, 0.3275, 0.0037], ["S", 0.3311, 0.3299, 0.1254], ["Mo", 0.8316, 0.9966, 0.0632], ["S", 0.4975, 0.664, 0.0029], ["S", 0.4971, 0.6635, 0.1248], ["Mo", 0.6628, 0.1631, 0.0623], ["S", 0.3292, 0.8299, 0.0025], ["S", 0.3292, 0.8298, 0.1245], ["Mo", 0.8317, 0.5008, 0.0621], ["S", 0.4958, 0.1632, 0.002], ["S", 0.498, 0.1632, 0.1245], ["Mo", 0.9983, 0.8304, 0.0635], ["S", 0.6627, 0.4977, 0.0019], ["S", 0.6655, 0.4983, 0.1244], ["Mo", 0.9991, 0.3304, 0.0622], ["S", 0.6642, 0.9959, 0.0021], ["S", 0.6628, 0.9962, 0.1234], ["Ti", 0.473, 0.2493, 0.4346], ["N", 0.6157, 0.4672, 0.8494], ["O", 0.6369, 0.7164, 0.4135], ["O", 0.2713, 0.1818, 0.444], ["Ga", 0.5561, 0.5767, 0.4992], ["Ga", 0.8132, 0.8033, 0.2776], ["O", 0.7474, 0.6007, 0.6452], ["O", 0.047, 0.9068, 0.3779], ["Ti", 0.887, 0.6217, 0.5965], ["O", 0.6573, 0.0345, 0.699], ["N", 0.8865, 0.2753, 0.5775], ["O", 0.6085, 0.6981, 0.8409], ["O", 0.3371, 0.9086, 0.651], ["O", 0.9899, 0.7577, 0.546], ["O", 0.3705, 0.2087, 0.8036], ["Ti", 0.059, 0.2958, 0.6948], ["N", 0.8898, 0.6014, 0.7653], ["O", 0.5888, 0.9734, 0.5929], ["Ga", 0.2965, 0.0692, 0.5481], ["Ti", 0.1752, 0.8116, 0.6945], ["Ga", 0.8553, 0.6939, 0.7055], ["O", 0.7954, 0.6745, 0.3286], ["O", 0.6644, 0.9961, 0.4884], ["Ga", 0.9549, 0.1365, 0.3433], ["Ga", 0.4424, 0.5235, 0.7309], ["Ti", 0.0076, 0.2142, 0.5605], ["Ga", 0.2715, 0.547, 0.5235], ["Ga", 0.8237, 0.274, 0.2828], ["O", 0.4981, 0.8837, 0.8883], ["Ga", 0.0445, 0.7485, 0.8048], ["O", 0.8225, 0.937, 0.3327], ["O", 0.3313, 0.6837, 0.8252], ["N", 0.1403, 0.9153, 0.7528], ["O", 0.6763, 0.0968, 0.3044], ["Ga", 0.4054, 0.8473, 0.5915], ["Ga", 0.5698, 0.3445, 0.7908], ["N", 0.9048, 0.936, 0.4536], ["N", 0.4933, 0.4582, 0.5628], ["O", 0.1608, 0.8116, 0.861], ["Ga", 0.0181, 0.5802, 0.3027], ["O", 0.1839, 0.6882, 0.7348], ["O", 0.5961, 0.4429, 0.4651], ["N", 0.3825, 0.5368, 0.4648], ["Ga", 0.4766, 0.9737, 0.4786], ["Ga", 0.3306, 0.8371, 0.856], ["O", 0.3089, 0.1022, 0.2918], ["O", 0.3447, 0.6084, 0.3551], ["Ti", 0.6698, 0.8636, 0.7101], ["O", 0.363, 0.478, 0.9116], ["Ga", 0.547, 0.6316, 0.6036], ["N", 0.6231, 0.2949, 0.6322], ["Ti", 0.3184, 0.3356, 0.6062], ["O", 0.1209, 0.0214, 0.5223], ["Ga", 0.1086, 0.0042, 0.4478], ["Ga", 0.6454, 0.0929, 0.3795], ["Ga", 0.1581, 0.7623, 0.5125], ["O", 0.2001, 0.4601, 0.7084], ["O", 0.0768, 0.0829, 0.8283], ["O", 0.1426, 0.3556, 0.3913], ["Ga", 0.939, 0.4315, 0.5327], ["N", 0.8788, 0.6657, 0.4263], ["O", 0.8995, 0.7667, 0.8417], ["O", 0.1632, 0.8499, 0.4483], ["Ti", 0.7701, 0.4785, 0.4424], ["O", 0.0125, 0.7648, 0.6591], ["N", 0.8446, 0.1682, 0.3948], ["O", 0.993, 0.9008, 0.2553], ["O", 0.3912, 0.7883, 0.4541], ["O", 0.8135, 0.1806, 0.2163], ["Ti", 0.1257, 0.9772, 0.3076], ["N", 0.119, 0.5779, 0.5159], ["O", 0.894, 0.3189, 0.7002], ["Ga", 0.5849, 0.3501, 0.5601], ["N", 0.3338, 0.9158, 0.5364], ["N", 0.3294, 0.1688, 0.6121], ["O", 0.4685, 0.1268, 0.7221], ["Ti", 0.6127, 0.085, 0.7585], ["O", 0.6456, 0.7848, 0.6484], ["Ga", 0.844, 0.0723, 0.4581], ["Ga", 0.6847, 0.9159, 0.5529], ["O", 0.0854, 0.1709, 0.7404], ["Ti", 0.2005, 0.4499, 0.32], ["N", 0.3114, 0.4142, 0.2781], ["O", 0.1137, 0.133, 0.329], ["N", 0.8409, 0.4488, 0.2792], ["O", 0.8848, 0.0147, 0.5626], ["Ga", 0.3256, 0.0407, 0.7725], ["N", 0.8243, 0.8308, 0.7421], ["Ti", 0.5317, 0.7952, 0.8114], ["O", 0.6739, 0.9732, 0.7919], ["Ga", 0.0037, 0.9793, 0.7614], ["Ti", 0.749, 0.6567, 0.8067], ["N", 0.6045, 0.4905, 0.7435], ["N", 0.6881, 0.7421, 0.5401], ["N", 0.5145, 0.1078, 0.4223], ["O", 0.9475, 0.5163, 0.6229], ["N", 0.4349, 0.4659, 0.66], ["O", 0.5539, 0.8906, 0.3701], ["O", 0.6859, 0.3811, 0.3821], ["N", 0.5115, 0.7214, 0.7437], ["O", 0.2081, 0.3656, 0.5532], ["N", 0.1696, 0.5764, 0.2671], ["Ga", 0.4596, 0.504, 0.8522], ["N", 0.3257, 0.4454, 0.7946], ["Ga", 0.2094, 0.5461, 0.7765], ["Ga", 0.7149, 0.4792, 0.3181], ["O", 0.0305, 0.4323, 0.7994], ["O", 0.7007, 0.2779, 0.781], ["Ga", 0.3656, 0.2856, 0.3078], ["O", 0.5534, 0.4334, 0.282], ["N", 0.6229, 0.757, 0.2623], ["O", 0.8625, 0.3836, 0.4638], ["O", 0.4725, 0.2046, 0.513], ["O", 0.1076, 0.7694, 0.3215], ["Ti", 0.4562, 0.7096, 0.4102], ["O", 0.0347, 0.542, 0.379], ["Ga", 0.8896, 0.4267, 0.7618], ["Ti", 0.8193, 0.7895, 0.397], ["O", 0.4338, 0.9699, 0.8007], ["O", 0.9978, 0.2977, 0.3015], ["Ga", 0.4478, 0.1199, 0.6497], ["Ga", 0.2217, 0.2512, 0.796], ["Ga", 0.9832, 0.3589, 0.419], ["Ti", 0.0601, 0.7323, 0.3943], ["O", 0.4195, 0.3457, 0.3779], ["Ga", 0.5909, 0.4309, 0.672], ["Ga", 0.2956, 0.3644, 0.4261], ["O", 0.7821, 0.4788, 0.5422], ["O", 0.3962, 0.6724, 0.5778], ["Ga", 0.8098, 0.3191, 0.6353], ["Ga", 0.6405, 0.9011, 0.3083], ["O", 0.9964, 0.2387, 0.4863], ["Ga", 0.4964, 0.5676, 0.2731], ["O", 0.0991, 0.2414, 0.6344], ["Ga", 0.9036, 0.8702, 0.5266], ["H", 0.8443, 0.2458, 0.1861], ["H", 0.7194, 0.1073, 0.2069], ["H", 0.2515, 0.6758, 0.2643], ["H", 0.1454, 0.5342, 0.2304], ["H", 0.4875, 0.8262, 0.9186], ["H", 0.2791, 0.4813, 0.9036], ["H", 0.0923, 0.0359, 0.8574], ["H", 0.6414, 0.4463, 0.8853]]}, "structure_after_r2scan": {"lattice_angstrom": [[11.0, 0.0, 0.0], [-5.5, 9.526, 0.0], [0.0, 0.0, 25.434]], "sites_fractional": [["Mo", 0.1601, 0.6639, 0.0681], ["S", 0.8275, 0.3318, 0.006], ["S", 0.8276, 0.3335, 0.1281], ["Mo", 0.3278, 0.9976, 0.0683], ["S", 0.9947, 0.6654, 0.0064], ["S", 0.9941, 0.6645, 0.1298], ["Mo", 0.1626, 0.1641, 0.0683], ["S", 0.828, 0.831, 0.0066], ["S", 0.8275, 0.8309, 0.1297], ["Mo", 0.3284, 0.4971, 0.068], ["S", 0.9952, 0.1636, 0.0064], ["S", 0.996, 0.1648, 0.1284], ["Mo", 0.4934, 0.8299, 0.0682], ["S", 0.1622, 0.4979, 0.0063], ["S", 0.1605, 0.4964, 0.1289], ["Mo", 0.4949, 0.3309, 0.0685], ["S", 0.1615, 0.9975, 0.0067], ["S", 0.1618, 0.9974, 0.1299], ["Mo", 0.661, 0.6649, 0.0682], ["S", 0.3285, 0.3298, 0.0073], ["S", 0.3288, 0.3311, 0.13], ["Mo", 0.8278, 0.9972, 0.0679], ["S", 0.4946, 0.6646, 0.0068], ["S", 0.4937, 0.6634, 0.1297], ["Mo", 0.661, 0.1646, 0.0676], ["S", 0.3265, 0.8305, 0.0069], ["S", 0.3268, 0.8301, 0.1296], ["Mo", 0.828, 0.4993, 0.0677], ["S", 0.4941, 0.1644, 0.0066], ["S", 0.4952, 0.1642, 0.1297], ["Mo", 0.9947, 0.8313, 0.0683], ["S", 0.6605, 0.4981, 0.0066], ["S", 0.6618, 0.4987, 0.1297], ["Mo", 0.9943, 0.3311, 0.0672], ["S", 0.6608, 0.9969, 0.0066], ["S", 0.6595, 0.9965, 0.1287], ["Ti", 0.4659, 0.2467, 0.4376], ["N", 0.6107, 0.4598, 0.8503], ["O", 0.6412, 0.7204, 0.4101], ["O", 0.2664, 0.1816, 0.4433], ["Ga", 0.5634, 0.5723, 0.4975], ["Ga", 0.8054, 0.8158, 0.2729], ["O", 0.7481, 0.5957, 0.645], ["O", 0.0463, 0.916, 0.3731], ["Ti", 0.8946, 0.6232, 0.5976], ["O", 0.6664, 0.0327, 0.7005], ["N", 0.8888, 0.2759, 0.5747], ["O", 0.6053, 0.6908, 0.8407], ["O", 0.3342, 0.9026, 0.649], ["O", 0.9931, 0.7519, 0.5443], ["O", 0.3706, 0.2061, 0.8004], ["Ti", 0.0602, 0.2951, 0.6945], ["N", 0.8896, 0.5965, 0.7651], ["O", 0.5888, 0.971, 0.5939], ["Ga", 0.2932, 0.0651, 0.5481], ["Ti", 0.1766, 0.8084, 0.6939], ["Ga", 0.8541, 0.6889, 0.7055], ["O", 0.7936, 0.6823, 0.3203], ["O", 0.6622, 0.9867, 0.4896], ["Ga", 0.9527, 0.1415, 0.3407], ["Ga", 0.4395, 0.5188, 0.7302], ["Ti", 0.0074, 0.2094, 0.5614], ["Ga", 0.2766, 0.546, 0.5225], ["Ga", 0.8238, 0.289, 0.2818], ["O", 0.4902, 0.8682, 0.8916], ["Ga", 0.0443, 0.7454, 0.8036], ["O", 0.819, 0.9439, 0.3299], ["O", 0.3284, 0.6788, 0.8244], ["N", 0.1396, 0.9108, 0.7521], ["O", 0.6763, 0.1124, 0.3054], ["Ga", 0.4048, 0.8436, 0.5896], ["Ga", 0.5697, 0.3414, 0.7908], ["N", 0.9043, 0.9242, 0.4532], ["N", 0.4976, 0.4561, 0.5617], ["O", 0.1598, 0.8095, 0.8603], ["Ga", 0.019, 0.6035, 0.2888], ["O", 0.1844, 0.6854, 0.7349], ["O", 0.6081, 0.4412, 0.4598], ["N", 0.3918, 0.5405, 0.4641], ["Ga", 0.4795, 0.9741, 0.4786], ["Ga", 0.3286, 0.8309, 0.8562], ["O", 0.3016, 0.113, 0.2853], ["O", 0.3494, 0.627, 0.356], ["Ti", 0.6695, 0.8585, 0.7096], ["O", 0.3625, 0.4853, 0.9128], ["Ga", 0.5511, 0.6281, 0.6022], ["N", 0.6235, 0.2897, 0.6325], ["Ti", 0.3212, 0.333, 0.6046], ["O", 0.1195, 0.0183, 0.5217], ["Ga", 0.1069, 0.001, 0.4464], ["Ga", 0.6491, 0.104, 0.38], ["Ga", 0.1631, 0.7608, 0.5073], ["O", 0.2045, 0.4584, 0.7083], ["O", 0.0772, 0.0777, 0.8273], ["O", 0.1463, 0.3738, 0.3947], ["Ga", 0.9405, 0.4381, 0.5324], ["N", 0.8816, 0.6645, 0.4158], ["O", 0.8969, 0.7623, 0.8394], ["O", 0.1606, 0.8496, 0.4441], ["Ti", 0.7757, 0.4749, 0.4285], ["O", 0.0124, 0.7622, 0.6593], ["N", 0.8429, 0.1584, 0.3964], ["O", 0.9842, 0.9242, 0.2496], ["O", 0.3892, 0.7888, 0.455], ["O", 0.8307, 0.1654, 0.2241], ["Ti", 0.1201, 0.9851, 0.3013], ["N", 0.1239, 0.5764, 0.515], ["O", 0.896, 0.3175, 0.699], ["Ga", 0.59, 0.3495, 0.5607], ["N", 0.3351, 0.9159, 0.535], ["N", 0.328, 0.1647, 0.6124], ["O", 0.4657, 0.1108, 0.7213], ["Ti", 0.611, 0.0803, 0.7583], ["O", 0.6454, 0.7799, 0.648], ["Ga", 0.8347, 0.0499, 0.4567], ["Ga", 0.6856, 0.9113, 0.5549], ["O", 0.0847, 0.1679, 0.7393], ["Ti", 0.1903, 0.4726, 0.3245], ["N", 0.3007, 0.4292, 0.2845], ["O", 0.1167, 0.1474, 0.3284], ["N", 0.8415, 0.4618, 0.2663], ["O", 0.885, 0.0103, 0.5642], ["Ga", 0.3245, 0.0344, 0.7729], ["N", 0.8233, 0.8259, 0.741], ["Ti", 0.53, 0.7899, 0.8115], ["O", 0.6687, 0.9676, 0.7945], ["Ga", 0.0031, 0.975, 0.7599], ["Ti", 0.7443, 0.6503, 0.806], ["N", 0.6064, 0.4895, 0.7437], ["N", 0.6918, 0.7388, 0.54], ["N", 0.5212, 0.1159, 0.4251], ["O", 0.9542, 0.5154, 0.623], ["N", 0.4363, 0.4598, 0.6597], ["O", 0.5573, 0.902, 0.3719], ["O", 0.701, 0.384, 0.3682], ["N", 0.5104, 0.7167, 0.7434], ["O", 0.2099, 0.3621, 0.552], ["N", 0.175, 0.5933, 0.2618], ["Ga", 0.4565, 0.4986, 0.8531], ["N", 0.3247, 0.4405, 0.7953], ["Ga", 0.2081, 0.5399, 0.7765], ["Ga", 0.7128, 0.488, 0.3065], ["O", 0.028, 0.4218, 0.7973], ["O", 0.699, 0.2734, 0.7803], ["Ga", 0.3459, 0.2897, 0.3084], ["O", 0.5415, 0.4422, 0.279], ["N", 0.612, 0.7674, 0.2613], ["O", 0.8769, 0.3975, 0.4597], ["O", 0.4656, 0.2088, 0.5135], ["O", 0.1049, 0.7938, 0.308], ["Ti", 0.4612, 0.7172, 0.411], ["O", 0.0573, 0.5787, 0.3629], ["Ga", 0.8881, 0.4217, 0.7607], ["Ti", 0.821, 0.7909, 0.3917], ["O", 0.4339, 0.9686, 0.8035], ["O", 0.9938, 0.3123, 0.3057], ["Ga", 0.4481, 0.1147, 0.6488], ["Ga", 0.2205, 0.2465, 0.7946], ["Ga", 0.9813, 0.3275, 0.4299], ["Ti", 0.0665, 0.7451, 0.3841], ["O", 0.4191, 0.3461, 0.3774], ["Ga", 0.5926, 0.4275, 0.672], ["Ga", 0.2995, 0.3702, 0.4245], ["O", 0.7848, 0.476, 0.5459], ["O", 0.3993, 0.6705, 0.577], ["Ga", 0.8124, 0.3173, 0.6336], ["Ga", 0.6358, 0.9116, 0.3083], ["O", 0.9929, 0.2192, 0.486], ["Ga", 0.4868, 0.5784, 0.2768], ["O", 0.0978, 0.2398, 0.6339], ["Ga", 0.9058, 0.8653, 0.5266], ["H", 0.9005, 0.2071, 0.1962], ["H", 0.7436, 0.0973, 0.2072], ["H", 0.2604, 0.6909, 0.2592], ["H", 0.1646, 0.5437, 0.227], ["H", 0.4744, 0.7982, 0.9179], ["H", 0.2764, 0.4815, 0.9023], ["H", 0.0915, 0.0284, 0.8559], ["H", 0.6411, 0.4408, 0.8856]]}, "definitions": "The barrier for holes is the channel's valence edge less the insulator's, and that for electrons is the insulator's conduction edge less the channel's. By our own rule, the glass's valence edge passes over one filled level for every 20 anions, which in oxides usually puts it 0.2 to 0.7 eV under the highest, and with nitrogen can put it further. Its conduction edge passes over up to as many empty levels that are spread over fewer than ten atoms.", "run_times": ["r²SCAN and HSE06 on the channel in our DFT code, 2 runs (3 to 12 atoms): 8 to 30 s each on 16 vCPUs (AMD EPYC, Intel Xeon).", "melt, quench and vibrations of the glass with PET-MAD, 6 runs (122 atoms): 1,941 to 3,144 s each on 4 vCPUs (AMD EPYC).", "r²SCAN relaxation of the glass in our DFT code, 6 runs (122 atoms): 311 to 630 s each on 16 vCPUs (AMD EPYC, Intel Xeon).", "levels of the glass in our DFT code, once with HSE06 and twice with dielectric-dependent PBE0, 6 runs (122 atoms): 480 to 1,030 s each on 16 vCPUs (AMD EPYC, Intel Xeon).", "melt and quench of the film with PET-MAD, 16 runs (143 atoms): 1,013 to 3,450 s each on 4 vCPUs (AMD EPYC, Intel Xeon).", "relaxation of the sheet on the film with PET-MAD and D3, 16 runs (179 atoms): 455 to 919 s each on 4 vCPUs (AMD EPYC).", "r²SCAN+rVV10 relaxation of the stack in our DFT code, 16 runs (179 atoms): 74 to 144 s each on 16 vCPUs (AMD EPYC, Intel Xeon)."]}